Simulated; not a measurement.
{"formula": "C16H20O2", "space_group": "P-1", "property": "refractive index and optical absorption", "method": {"name": "r²SCAN+rVV10 by independent particles, moved to HSE06's gap, without excitons, local fields, phonons or spin–orbit coupling", "program": "dft", "known_error": "In our tests on three crystals of molecules or rare-gas atoms the refractive index was 6 to 9% too high, partly because their relaxed cells are denser than the measured ones."}, "notes": ["Local fields, which are strong in a molecule or a molecular ion, would lower the index most along its bonds, and can halve the birefringence, though they hardly changed a carbonate's.", "The onsets rest on HSE06's gap, which is too narrow in such crystals, and leave out excitons, which lower a real edge and so take back much of that error, or reverse it. In our two tests, that gap lay 0.3 and 0.4 eV above the measured edge of absorption.", "Coordinates of k are in the reciprocal axes of the conventional cell.", "The remaining notes are on the crystal's structure and ground state.", "In a crystal of molecules, the gap in r²SCAN+rVV10 was typically 35 to 45% narrower than by G₀W₀ in our tests."], "caution": "Some of these results are doubtful; see the notes after them.", "structure": {"cell": {"a": 6.341, "b": 7.364, "c": 7.364, "alpha": 71.6, "beta": 88.06, "gamma": 72.61}, "sites": [["C", "2i", 0.0184, 0.4302, 0.2793], ["C", "2i", 0.0263, 0.9488, 0.2652], ["C", "2i", 0.0664, 0.9777, 0.9253], ["C", "2i", 0.2452, 0.8371, 0.3056], ["C", "2i", 0.2649, 0.3176, 0.3187], ["C", "2i", 0.2925, 0.8582, 0.9738], ["C", "2i", 0.364, 0.2945, 0.1351], ["C", "2i", 0.3808, 0.7911, 0.1608], ["H", "2i", 0.0079, 0.416, 0.8159], ["H", "2i", 0.0613, 0.5629, 0.5887], ["H", "2i", 0.0646, 0.6446, 0.7886], ["H", "2i", 0.0772, 0.0175, 0.6228], ["H", "2i", 0.2795, 0.2148, 0.0744], ["H", "2i", 0.2935, 0.1687, 0.425], ["H", "2i", 0.3167, 0.7832, 0.4517], ["H", "2i", 0.3483, 0.4001, 0.3762], ["H", "2i", 0.3475, 0.4419, 0.0289], ["H", "2i", 0.4471, 0.2966, 0.802], ["O", "2i", 0.4065, 0.8185, 0.8249]], "relaxed_in": "r²SCAN+rVV10", "starting_structure": "a measured one from the Crystallography Open Database"}, "values": {"refractive_index_at_long_wavelengths": 1.78, "electronic_permittivity": 3.16, "refractive_index_at_589_nm": 1.84, "refractive_index_at_589_nm_by_polarisation": {"at 19° from b": 1.56, "at 21° from c": 1.93, "at 39° from a": 1.99}, "birefringence_at_long_wavelengths": 0.363, "birefringence_at_589_nm": 0.436, "abbe_number": 16, "onset_of_direct_absorption_at_1_per_μm_eV": 3.82, "onset_above_band_gap_eV": 0.07, "onset_of_direct_absorption_at_10_per_μm_eV": 3.82, "direct_absorption_at_589_nm_per_μm": 0, "efficiency_of_an_ideal_solar_cell_0.5_μm_thick_by_direct_absorption_percent": 0.2}, "ground_state": {"method": "r²SCAN+rVV10", "program": "dft", "energy_above_hull_meV_per_atom": 133, "magnetic_order": "none"}, "notes_on_the_results": {"notes": ["Every transition is moved up by 0.69 eV, which makes the least direct gap 3.82 eV, as in HSE06. The band gap in HSE06 is 3.76 eV, and without phonons nothing is absorbed between the two.", "The transition across r²SCAN+rVV10's least direct gap, at the zone-boundary point k = (0, 0, 0.5), is allowed: its Kane energy 2|p|²/m is 1.10 eV, as a mean over polarisations.", "Some polarisation reaches 1 per μm at 3.82 eV, but from 4.74 to 4.98 eV none does, and only at 5.70 eV do they all. The first polarisation lies at 40° from a and the last at 43° from b, 86° apart. In between, the strongest absorption falls back to 0.00 per μm, at 4.74 eV.", "Up to 11 eV, the mean ε₂, smoothed by 0.1 eV, has 5 peaks, of which the lowest in energy and the most prominent are 2.4 at 3.9 eV, 5.0 at 4.5 eV, 4.4 at 5.4 eV and 3.0 at 6.9 eV.", "A weaker band lies below the main absorption, and the onset at 1 per μm may be either's.", "The remaining notes are on the crystal's structure and ground state.", "Its volume ends 6% smaller than in the measured structure from which it began. The calculation leaves out thermal and zero-point expansion."]}, "run_times": {"this_property": ["HSE06 single point with band energies (38 atoms, 18 k-points, bands at 7 k-points): 13 s on 16 vCPUs (AMD EPYC).", "r²SCAN+rVV10 single point with independent-particle optics (38 atoms, 60 k-points, 131 bands, k·p interpolation between the k-points): 21 s on 16 vCPUs (AMD EPYC).", "r²SCAN+rVV10 single point with independent-particle optics (38 atoms, 60 k-points, 1 k-point for the optics, 51 empty bands): 12 s on 16 vCPUs (AMD EPYC).", "Together these used 12 vCPU-minutes."]}}